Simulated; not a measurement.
{"series": "A metal's adatom takes a ligand from the terrace and desorbs (the metal and its face: Mo on Mo(110); the atoms of that element that it already has: 4; its other ligands, which are O atoms: 0; the atoms of that element on the cell's terrace: 1)", "what_changes": "the element that it takes", "about": "These values are gathered from the members' own records, and the series may have further members that aren't given here. A pair of members is compared in the methods that have both. The methods disagree on it if two put it in opposite orders, each by more than any stated margin, and it's otherwise too close to tell if one is within that margin. Signs are counted likewise. A percentage is null where the mean size is within the margin. Agreement between methods doesn't show that they're right.", "quantities": [{"quantity": "the reaction energy, to the product in the gas, in eV", "methods_and_checks": ["Plane-wave PAW DFT on slabs in the DFT code, with no zero-point terms. A learned potential proposed the structures, r²SCAN+rVV10 converged them, and any other method is a single point on those. This sort of step hasn't been checked against measurements. In a related check of 14 measured bonds of H, O, Cl and I atoms to metals, r²SCAN+rVV10 overbound by a mean 12% (28% in the four with a halogen), where RPBE erred by 5%. RPBE has no dispersion term, so can put a state that dispersion binds, as it does a large adsorbed molecule, far too high. The methods' agreement is therefore also counted without it."], "members": [{"member": "F", "note": "Its own record lists a doubt.", "r²SCAN+rVV10": 5.29, "rev-vdW-DF2": 4.72, "RPBE": 3.13}, {"member": "Cl", "note": "Its own record lists a doubt.", "r²SCAN+rVV10": 8.25, "rev-vdW-DF2": 7.64, "RPBE": 5.31}], "agreement": {"margin": 0.03, "all methods but RPBE": {"on_each_member's_sign": {"agree": 2, "disagree": 0}, "on_each_pair's_order": {"agree": 1, "disagree": 0}}, "all methods": {"on_each_member's_sign": {"agree": 2, "disagree": 0}, "on_each_pair's_order": {"agree": 1, "disagree": 0}}, "rev-vdW-DF2 against r²SCAN+rVV10": {"on_each_member's_sign": {"agree": 2, "disagree": 0}, "on_each_pair's_order": {"agree": 1, "disagree": 0}, "mean_difference": -0.59, "mean_absolute_difference_as_percent_of_the_mean_size": 8.7, "mean_absolute_difference_in_changes_between_members_as_percent_of_their_mean_size": 1.4}, "RPBE against r²SCAN+rVV10": {"on_each_member's_sign": {"agree": 2, "disagree": 0}, "on_each_pair's_order": {"agree": 1, "disagree": 0}, "mean_difference": -2.55, "mean_absolute_difference_as_percent_of_the_mean_size": 37.7, "mean_absolute_difference_in_changes_between_members_as_percent_of_their_mean_size": 26.4}}}]}